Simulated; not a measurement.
{"formula": "V6NiPd", "space_group": "Pm-3", "property": "a calculation that gave no result", "of": {"calculation": "small strains"}, "method": {"name": "small strains, for the crystal as relaxed in r²SCAN", "program": "The DFT code for the ground state"}, "notes": ["The remaining notes are on the crystal's structure and ground state.", "r²SCAN can give a metal moments that are too large, or that the real one lacks, and can choose the wrong order."], "structure": {"cell": {"a": 4.723}, "sites": [["V", "6f", 0.2448, 0, 0.5], ["Ni", "1a", 0, 0, 0], ["Pd", "1b", 0.5, 0.5, 0.5]], "relaxed_in": "r²SCAN", "starting_structure": "a calculated one from the Open Quantum Materials Database"}, "ground_state": {"method": "r²SCAN", "program": "dft", "energy_above_hull_meV_per_atom": 15, "magnetic_order": "antiferromagnetic"}, "notes_on_the_results": {"notes": ["A strained cell's electrons did not reach self-consistency."]}, "run_times": {"this_calculation": ["r²SCAN relaxation in a fixed cell for the elastic constants, 8 runs (8 atoms, 13×13×13 k-mesh, spin-polarised): from 89 s (2 steps) to 8.1 min (9 steps) on 16 vCPUs (AMD EPYC), summing to 28 min.", "r²SCAN relaxation in a fixed cell for the elastic constants, with its SCF unconverged, 6 runs (8 atoms, 13×13×13 k-mesh, spin-polarised): from 30 min to 2.2 h (4 steps) on 16 vCPUs (AMD EPYC), summing to 7.2 h.", "r²SCAN relaxation in a fixed cell for the elastic constants, 5 runs (8 atoms, 13×13×13 k-mesh, spin-polarised): from 11 min (4 steps) to 2.7 h (15 steps) on 16 vCPUs (AMD EPYC), summing to 3.5 h.", "Together these used 180 vCPU-hours."]}}